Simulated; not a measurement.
{"formula": "Sc3Ni4Al2", "space_group": "C2/m", "property": "relaxed structure and formation energy", "method": {"name": "r²SCAN", "program": "dft", "known_error": "On alloys and other crystals with few anions or none in our tests, it missed measured formation enthalpies by 0.05 eV per atom and volumes by 1.5% on average. Its competing phases and elements may have used any of our builds. Put on one zero, their energies agreed within 0.13 meV per atom in nine of ten, but about one magnetic run in fifty ended in another state."}, "notes": ["A learned potential took the relaxation's first steps, and DFT finished it. No distortion of lower symmetry was looked for, except any that an order of spins or orbitals brings, so the crystal may be unstable against one.", "The hull is built from a list of measured and predicted phases of these elements, in the same method. Most of those were relaxed by a learned potential and then loosely by DFT, which in a few left the potential's cell as it was.", "In our tests the cohesive energies of 22 transition metals missed by 0.4 eV per atom on average, and a compound carries its elements' errors in proportion.", "The states at the Fermi level are averaged over about 0.1 eV.", "A label such as Sc1 counts that element's sites, in the structure's order.", "The formation energy is relative to hcp Sc (ferromagnetic in r²SCAN, unlike the real metal; the moments lower that metal by about 40 meV per Sc atom), ferromagnetic fcc Ni and fcc Al.", "Our list of phases has no other structure of this formula, so none was compared."], "values": {"formation_energy_eV_per_atom": -0.554, "energy_above_hull_meV_per_atom": 60, "cohesive_energy_eV_per_atom": 4.76, "band_gap_eV": 0.0, "states_at_fermi_level_per_eV_per_atom": 0.61, "unenhanced_sommerfeld_coefficient_mJ_per_K2_per_mol_of_atoms": 1.43, "density_g_per_cm3": 5.04, "volume_Å3_per_atom": 15.52, "magnetic_order": "none", "dimensions_of_bonding": 3, "is_polar": false, "nearest_neighbours_Å": {"Ni–Al": 2.39, "Ni–Ni": 2.43, "Sc–Ni": 2.56}, "neighbours": {"Sc1": "8 Ni (2 at 2.60, 4 at 2.85 and 2 at 3.03 Å) and 6 Al (4 at 3.10 and 2 at 3.21 Å)", "Sc2": "6 Ni (2 at 2.56, 2 at 2.73 and 2 at 2.85 Å), 4 Al (1 at 2.92, 2 at 3.07 and 1 at 3.13 Å) and 3 Sc (1 at 2.99 and 2 at 3.28 Å)", "Ni1": "2 Ni at 2.43 and 2.69 Å, 2 Al at 2.47 Å and 6 Sc at 2.56 to 3.03 Å", "Ni2": "3 Al (2 at 2.39 and 1 at 2.40 Å), 4 Sc (1 at 2.56, 1 at 2.60 and 2 at 2.85 Å) and 3 Ni (2 at 2.56 and 1 at 2.69 Å)", "Al": "5 Ni (2 at 2.39, 1 at 2.40 and 2 at 2.47 Å) and 7 Sc at 2.92 to 3.21 Å"}, "lowest_mixture_of_other_formulas": [{"formula": "Sc2Ni3Al", "space_group": "P6_3/mmc", "share_of_atoms": 0.667, "formation_energy_eV_per_atom": -0.597, "structure_is_from": "OQMD"}, {"formula": "ScNiAl", "space_group": "Pnma", "share_of_atoms": 0.333, "formation_energy_eV_per_atom": -0.648, "structure_is_from": "our own calculations"}], "energy_above_that_mixture_meV_per_atom": 60}, "structure": {"cell": {"a": 8.755, "b": 4.043, "c": 7.916, "beta": 94.46}, "sites": [["Sc", "2a", 0, 0, 0], ["Sc", "4i", 0.3681, 0, 0.6086], ["Ni", "4i", 0.0783, 0, 0.6339], ["Ni", "4i", 0.2793, 0, 0.9089], ["Al", "4i", 0.3272, 0, 0.2121]], "relaxed_in": "r²SCAN", "before_relaxation": {"source": "a calculated one from the Alexandria database", "space_group": "C2/m", "cell": {"a": 8.82, "b": 4.068, "c": 7.969, "beta": 94.44}, "sites": [["Sc", "2a", 0, 0, 0], ["Sc", "4i", 0.3683, 0, 0.6083], ["Ni", "4i", 0.0782, 0, 0.6338], ["Ni", "4i", 0.281, 0, 0.9092], ["Al", "4i", 0.3273, 0, 0.2133]]}}, "notes_on_the_results": {"notes": ["The relaxed crystal is itself among the listed phases, one from Alexandria.", "No lower state came from starting with parallel or opposed spins."]}, "run_times": {"relaxation_and_ground_state": ["The learned potential PET-OMat, first guess at the structure, which DFT may not use (9 atoms): 10 s on 4 vCPUs (AMD EPYC).", "r²SCAN single point, 3 runs (9 atoms): from 13 s (240 k-points, light settings) to 18 s (72 k-points, spin-polarised) on 4 vCPUs (AMD EPYC), summing to 44 s.", "r²SCAN single point, 9 runs: from 10 s (9 atoms, 240 k-points, spin-polarised, light settings) to 17 s (18 atoms, 144 k-points, spin-polarised, light settings) on 16 vCPUs (AMD EPYC), summing to 1.8 min.", "r²SCAN relaxation (9 atoms, 300 k-points, 6 steps): 11 s on 16 vCPUs (AMD EPYC).", "r²SCAN single point with band energies (9 atoms, 360 k-points, bands at 437 k-points): 14 s on 16 vCPUs (AMD EPYC).", "Together these used 39 vCPU-minutes."]}}